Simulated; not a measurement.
{"formula": "NpBe13", "space_group": "Fm-3c", "property": "magnetic ground state among collinear orders", "method": {"name": "r²SCAN", "program": "dft", "known_error": "On compounds of Ce, Yb and the actinides in our tests, it told rightly whether a magnet has a net moment or is an antiferromagnet in 29 of 41, and gave moments to 30 of 43 that have no magnetic order."}, "notes": ["The moments are spins alone, and a site's is that within a sphere whose radius is about 0.4 of its atom's shortest bond.", "The values with spin–orbit coupling rest on a further run, with no atom moved and the spins started along c. All the others leave it out.", "A partly filled 5f shell has several states in r²SCAN, and a calculation can end in one that is up to 0.1 eV per atom above the lowest, with another gap and another ranking of the magnetic orders. In our tests, r²SCAN's volumes for metals with moments on uranium, plutonium or americium ran from 6% too small to 15% too large.", "The moments on neptunium are the spins alone, without the orbital moment, which opposes the spin and is usually as large or larger. The real moments on neptunium, and their order, may be quite different, and in many such metals they vanish.", "DFT can miss strong correlation in the 5f bands of neptunium, so the real states at the Fermi level may be quite different.", "r²SCAN can give a metal moments that are too large, or that the real one lacks, and can choose the wrong order."], "caution": "Some of these results are doubtful; see the notes after them.", "structure": {"cell": {"a": 10.242}, "sites": [["Np", "8a", 0.25, 0.25, 0.25], ["Be", "8b", 0, 0, 0], ["Be", "96i", 0, 0.1141, 0.1761]], "relaxed_in": "r²SCAN", "starting_structure": "a calculated one from the Materials Project"}, "values": {"magnetic_order": "antiferromagnetic", "kind_of_order_is_decided_in_this_method": true, "net_moment_μB_per_formula_unit": 0.0, "site_moments_μB": {"Np": [3.54, -3.54]}, "with_spin_orbit": {"sizes_of_spin_moments_μB": {"Np": 3.35}}, "without_it_on_the_same_k_points": {"sizes_of_spin_moments_μB": {"Np": 3.54}}, "list_of_orders_from_another_structure_or_filling": [{"order": "spins opposed in half of the Np–Np pairs at 5.11 Å", "energy_meV_per_magnetic_atom": -370}, {"order": "spins opposed in 1/3 of the Np–Np pairs at 5.11 Å", "energy_meV_per_magnetic_atom": -41}, {"order": "the ground state's order (spins opposed in all of the Np–Np pairs at 5.11 Å)", "energy_meV_per_magnetic_atom": -32}, {"order": "spins opposed in 2/3 of the Np–Np pairs at 5.11 Å", "energy_meV_per_magnetic_atom": -32}, {"order": "parallel spins", "energy_meV_per_magnetic_atom": 0}]}, "measured": ["The measured magnetic order is antiferromagnetic, helical, k = (0, 0, 1/3) (quoted by Shimizu et al., arXiv:2406.16127, 2024).", "A real order can be non-collinear, or repeat over a longer distance than any of the few arrangements that are calculated."], "ground_state": {"method": "r²SCAN", "program": "dft", "energy_above_hull_meV_per_atom": 0}, "notes_on_the_results": {"notes": ["By their coarse meshes of k-points, the list's energies can be several meV off.", "Spins are opposed in all of the Np–Np pairs at 5.12 Å and in none at 7.24 Å. The spins form alternating (111) layers, 3.0 Å apart.", "This is the lowest state found from five collinear starts. The list's distances and energies, per Np, are from rougher runs with fewer k-points, on the structure to which parallel spins first relaxed. With the two compared states relaxed and with the full k-points, this state lies 5.5 meV per Np below parallel spins. The order that is lowest in the list ends 6.2 meV per Np above this one.", "Parallel spins gain 373 meV per Np by a distortion that changes the crystal's symmetry, to which an opposed order led, and the comparison allows for that. Much of that gain may come from another filling of the f orbitals, and not from the atoms' moves.", "A distortion to a lower symmetry strains the crystal by up to 0.3% and shifts atoms by up to 0.01 Å, which is averaged out in the structure that is given.", "The list is from before parallel spins gained 373 meV per Np, so its differences hold much of that gain, and aren't couplings of the spins."]}}